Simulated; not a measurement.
{"formula": "Sr2Pd4CuGe3", "space_group": "P-4m2", "property": "plasma frequency and Fermi velocity", "method": {"name": "r²SCAN", "program": "The DFT code and BoltzTraP2 26.3.1", "known_error": "In our tests on 28 metals, its plasma frequencies missed the measured ones by 13% in the median and were mostly too high, most of all in the magnets Fe and FeSn, at 1.7 and 2.6 times the measured."}, "notes": ["BoltzTraP2 interpolated the bands from 115 irreducible k-points. The sums over the Fermi surface are at 300 K, without spin–orbit coupling. The plasma frequency is Drude's, unscreened. All electrons are taken to have one mean free path λ, which isn't calculated. Correlations that make electrons heavier are left out."], "values": {"plasma_frequency_eV": 4.63, "rms_fermi_velocity_1e5_m_per_s": 5.86, "resistivity_times_mean_free_path_1e-16_ohm_m2": 13.8, "lowest_plasma_frequency_eV": 3.33, "highest_plasma_frequency_eV": 5.16, "resistivity_times_mean_free_path_along_best_axis_1e-16_ohm_m2": 11.1, "resistivity_times_mean_free_path_along_worst_axis_1e-16_ohm_m2": 26.7}, "structure": {"cell": {"a": 4.377, "c": 10.137}, "sites": [["Sr", "2g", 0, 0.5, 0.2561], ["Pd", "1a", 0, 0, 0], ["Pd", "1b", 0.5, 0.5, 0], ["Pd", "2g", 0, 0.5, 0.6272], ["Cu", "1c", 0.5, 0.5, 0.5], ["Ge", "1d", 0, 0, 0.5], ["Ge", "2g", 0, 0.5, 0.8752]], "relaxed_in": "r²SCAN", "starting_structure": "a calculated one from the Alexandria database"}, "ground_state": {"method": "r²SCAN", "program": "dft", "energy_above_hull_meV_per_atom": 18, "magnetic_order": "none"}, "notes_on_the_results": {"notes": ["The plasma frequency is 5.16 eV in the ab plane and 3.33 along c, with a root mean square of 4.63. On their own k-mesh, these sums have 0.46 states per eV and atom at the Fermi level.", "The resistivity times λ is 11.1 × 10⁻¹⁶ Ω m² in the ab plane and 26.7 along c, with a harmonic mean of 13.8."]}, "run_times": {"this_property": ["r²SCAN single point with band energies (10 atoms, 256 k-points, bands at 50 k-points): 29 s on 4 vCPUs (AMD EPYC).", "r²SCAN single point with band energies, 2 runs (10 atoms, 256 k-points): 15 s (bands at 115 k-points) and 42 s (bands at 320 k-points) on 16 vCPUs (AMD EPYC).", "BoltzTraP2, band interpolation and Boltzmann transport, 2 runs (10 atoms): 6 s (8 bands, 115 irreducible k-points) and 7 s (7 bands, 50 irreducible k-points) on 4 vCPUs (AMD EPYC).", "Together these used 18 vCPU-minutes."]}}